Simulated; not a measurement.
{"formula": "MnTi2O5", "space_group": "Cmcm", "property": "lattice thermal conductivity", "of": {"temperature_K": 300}, "method": {"name": "the phonons' Boltzmann equation with three-phonon, four-phonon and isotope scattering but none by spins, and wave-like tunnelling between branches, on forces from r²SCAN+U", "program": "The DFT code, phono3py 4.13 and FourPhonon 1.3, with our own scripts for the force constants", "known_error": "In our test of r²SCAN near 300 K on 44 crystals that are bonded in three dimensions, it lay typically 13% above single crystals' measured values and 50% above polycrystals', and one in ten was off by a factor of 2. None of those was a metal or a magnet, or held hydrogen."}, "notes": ["The crystal is taken as perfectly ordered, and any mixing of its elements on one kind of site, as in a solid solution, would usually lower the conductivity, and greatly if their masses differ widely.", "The conductivity is a mean over directions, for the perfect lattice as it is at 0 K, whether or not that survives to this temperature.", "The force constants were fitted to the forces in 46 randomly displaced supercells, with Born charges found by perturbation theory with PBEsol+U, on the crystal as relaxed in that, with a U of 3.9 eV on Mn.", "The strongest bonds set the cubic forces' share, which says little of a loosely held atom.", "The carriers' medians are weighted by the heat that each mode carries, and that of the free path needn't be the product of the other two. These medians follow whichever modes still carry the heat, so more scattering can raise them.", "Branches are counted from the lowest at each wavevector.", "The phonons' mesh has 550 wavevectors, and a listed mode's share of the heat is that of all its equivalent wavevectors together. The modes nearest Γ also stand for the longer waves that the mesh misses, so their shares, and those of the lowest frequencies, depend on the mesh.", "Tunnelling between branches is in the conductivity, and is left out of the shares of the heat and of the medians.", "An element's sites are numbered in the order in which the structure lists them.", "The heat capacity and the diffusivity too are the vibrations' alone.", "Wavevectors q are in the reciprocal axes of the conventional cell.", "The remaining notes are on the crystal's structure and ground state.", "In our tests on oxides of divalent Mn or Ni, the gap in r²SCAN with a U was mostly too narrow, by up to 1.8 eV.", "r²SCAN+U can choose the wrong magnetic order, or give one to a crystal that really has none."], "values": {"conductivity_W_per_m_K": 6.5, "conductivity_by_axis_W_per_m_K": {"a": 7.4, "b": 5.8, "c": 6.4}, "isotopically_pure_conductivity_W_per_m_K": 6.5, "conductivity_in_100_nm_grains_W_per_m_K": 4.6, "conductivity_by_axis_within_one_100_nm_grain_W_per_m_K": {"a": 5.4, "b": 3.9, "c": 4.5}, "frequency_below_which_heat_is_carried_in_100_nm_grains_cm-1": {"50%": 96, "90%": 346}, "percent_of_heat_by_the_lowest_three_branches_in_100_nm_grains": 56, "lattice_thermal_diffusivity_mm2_per_s": 2.5, "isochoric_heat_capacity_MJ_per_m3_K": 2.65, "heat_carriers": {"median_free_path_nm": 37, "median_speed_km_per_s": 3.7, "median_lifetime_ps": 7.9, "percent_of_heat_capacity_that_carries_half_the_heat": 0.62}, "frequency_below_which_heat_is_carried_cm-1": {"50%": 78, "90%": 285}, "percent_of_heat_by_frequency_cm-1": {"0 to 50": 26, "50 to 100": 41, "100 to 150": 12, "150 to 200": 4, "200 to 250": 5, "250 to 300": 3, "300 to 350": 3, "350 to 400": 2, "over 400": 4}, "percent_of_heat_by_branch": {"1": 30, "2": 19, "3": 20, "4": 5, "5": 5, "6": 1, "7 to 48": 21}, "modes_that_carry_the_most_heat": [{"branch": 1, "at": "q = (1/11, 0, 0)", "equivalent_wavevectors": 2, "frequency_cm-1": 27, "speed_km_per_s": 3.5, "lifetime_ps": 99, "percent_of_heat": 3.6}, {"branch": 1, "at": "q = (0, 1/5, 0)", "equivalent_wavevectors": 2, "frequency_cm-1": 21, "speed_km_per_s": 3.1, "lifetime_ps": 150, "percent_of_heat": 3.4}, {"branch": 3, "at": "q = (0, 1/5, 0)", "equivalent_wavevectors": 2, "frequency_cm-1": 55, "speed_km_per_s": 8.1, "lifetime_ps": 17, "percent_of_heat": 2.6}, {"branch": 3, "at": "q = (1/11, 1/5, 0)", "equivalent_wavevectors": 4, "frequency_cm-1": 84, "speed_km_per_s": 7.5, "lifetime_ps": 10, "percent_of_heat": 2.6}, {"branch": 2, "at": "q = (0, 1/5, 1/5)", "equivalent_wavevectors": 4, "frequency_cm-1": 41, "speed_km_per_s": 4.1, "lifetime_ps": 37, "percent_of_heat": 2.6}, {"branch": 1, "at": "q = (0, 1/5, 1/5)", "equivalent_wavevectors": 4, "frequency_cm-1": 34, "speed_km_per_s": 3.7, "lifetime_ps": 45, "percent_of_heat": 2.5}, {"branch": 3, "at": "q = (1/11, 0, 1/5)", "equivalent_wavevectors": 4, "frequency_cm-1": 82, "speed_km_per_s": 7.3, "lifetime_ps": 10, "percent_of_heat": 2.4}, {"branch": 3, "at": "q = (1/11, 0, 0)", "equivalent_wavevectors": 2, "frequency_cm-1": 68, "speed_km_per_s": 7.8, "lifetime_ps": 14, "percent_of_heat": 2.4}], "heat_capacity_weighted_anharmonic_linewidth_percent_of_frequency": 3.5, "cubic_forces_at_classical_thermal_displacements_percent_of_harmonic": 14, "four_phonon_percent_of_heat_carrying_phonons_scattering": 9, "tunnelling_percent_of_conductivity": 11}, "structure": {"cell": {"a": 3.725, "b": 9.916, "c": 10.263}, "sites": [["Mn", "4c", 0, 0.1916, 0.25], ["Ti", "8f", 0, 0.1319, 0.5664], ["O", "4c", 0, 0.7959, 0.25], ["O", "8f", 0, 0.0456, 0.1094], ["O", "8f", 0, 0.3139, 0.0575]], "relaxed_in": "r²SCAN+U (U = 1.7 eV on Mn and 1.4 eV on Ti)", "starting_structure": "a calculated one from the Open Quantum Materials Database"}, "ground_state": {"method": "r²SCAN+U", "program": "dft", "energy_above_hull_meV_per_atom": 16, "magnetic_order": "antiferromagnetic"}, "notes_on_the_results": {"notes": ["The forces are those of the antiferromagnetic state that was calculated, at 0 K. Its spins then have less symmetry than the crystal, so the fit averages the force constants over their domains, and misses the harmonic forces by 0.2%. Heat that the spins carry is left out, and so is their scattering of phonons. That scattering would lower the lattice's part, above all where the spins are disordered. In our test at 300 K, MnF₂, MnO and MnTe, and NiO and Fe₂O₃ with a U, came out at 0.7 to 1.4 times their measured conductivities, but Cr₂O₃ at 3.4 times.", "The conductivity would be 9% higher without four-phonon scattering, and unchanged in the relaxation-time approximation.", "Our own correction for the longest sound waves, which phono3py's mesh samples poorly, gives 14% of the conductivity.", "The grains' walls are taken to scatter every phonon. The conductivity in grains includes 0.72 W/(m K) of tunnelling, which was calculated again with the walls' scattering added to the modes' widths. The values by axis within one grain include tunnelling.", "Tunnelling isn't calculated again for the mean values without four-phonon scattering and with one isotope of each element, but is held at 0.72 W/(m K).", "By the fitted force constants, the lowest optical mode at Γ is 107 cm⁻¹, moving the atoms mostly along a, with 63% of its kinetic energy on Ti and 37% on O (25% on O2 and 12% on O3); and the lowest mode of the waves that double the cell, at q = (0, 0, 1/2), is 64 cm⁻¹, moving the atoms mostly along a, with 43% of its kinetic energy on Ti, 33% on O (16% on O2 and 12% on O3) and 24% on Mn. A mode can be low because its atoms are heavy, so these shares needn't show which atom is held most loosely.", "A separate calculation of its harmonic spectrum, by frozen waves, found no imaginary mode at its own wavevectors."]}, "run_times": {"this_property": ["Drawing of randomly displaced supercells: 3 s on 4 vCPUs (AMD EPYC).", "r²SCAN+U single point, 50 runs (spin-polarised): from 34 s (96 atoms, 6 k-points) to 3.1 min (160 atoms, 9 k-points) on 16 vCPUs (AMD EPYC), summing to 74 min.", "PBEsol+U single point (32 atoms, 36 k-points, spin-polarised): 19 s on 4 vCPUs (AMD EPYC).", "PBEsol+U single point (32 atoms, 96 k-points, spin-polarised): 20 s on 16 vCPUs (AMD EPYC).", "PBEsol+U relaxation (32 atoms, 36 k-points, spin-polarised, 6 steps): 18 s on 16 vCPUs (AMD EPYC).", "PBEsol+U single point with band energies, 3 runs (32 atoms, 96 k-points, spin-polarised): from 20 s (bands at 9 k-points) to 34 s (bands at 76 k-points) on 16 vCPUs (AMD EPYC), summing to 79 s.", "PBEsol+U DFPT permittivity and Born charges with their ground state (32 atoms, 40 k-points, further k-points of its own for the field's response, spin-polarised): 77 s on 16 vCPUs (AMD EPYC).", "phono3py and FourPhonon, phonon Boltzmann transport with three-phonon scattering and randomly sampled four-phonon processes, after a fit of force constants to given forces (16 atoms, 550 three-phonon q-points): 3.5 min on 16 vCPUs (AMD EPYC).", "Together these used 22 vCPU-hours."]}}